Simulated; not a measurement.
{"formula": "Cs5I3Br2", "space_group": "C2/m", "property": "refractive index and optical absorption", "method": {"name": "r²SCAN with spin–orbit coupling, by independent particles, with the shift that would give HSE06's gap without the coupling, and without excitons, local fields or phonons", "program": "dft", "known_error": "In our tests it missed 15 measured gaps of compounds of Tl, Pb or Bi by 0.4 eV on average, mostly too low, and eight refractive indices were 4% too high."}, "notes": ["Each transition is smeared by 0.1 eV, which limits how well an onset is placed.", "The onsets rest on HSE06's gap, which is too narrow in such halides, and leave out excitons, which lower a real edge and so take back part of that error. In our tests on five, that gap lay from 1.5 eV under the measured edge of absorption to 0.3 above it.", "The remaining notes are on the crystal's structure and ground state.", "The gap of a halide in r²SCAN+rVV10 is typically 25 to 35% too narrow, by our tests.", "With spin–orbit coupling a gap in r²SCAN+rVV10 is usually too narrow, so it needn't be nearer the real one than the gap without."], "structure": {"cell": {"a": 17.534, "b": 5.305, "c": 12.946, "beta": 119.46}, "sites": [["Cs", "2a", 0, 0, 0], ["Cs", "4i", 0.1949, 0, 0.8166], ["Cs", "4i", 0.4036, 0, 0.6122], ["I", "2c", 0, 0, 0.5], ["I", "4i", 0.2085, 0, 0.2973], ["Br", "4i", 0.4027, 0, 0.0937]], "relaxed_in": "r²SCAN+rVV10", "starting_structure": "a calculated one from the Alexandria database"}, "values": {"refractive_index_at_long_wavelengths": 1.68, "electronic_permittivity": 2.81, "refractive_index_at_589_nm": 1.71, "birefringence_at_long_wavelengths": 0.002, "birefringence_at_589_nm": 0.003, "abbe_number": 29, "onset_of_direct_absorption_at_1_per_μm_eV": 4.76, "onset_above_band_gap_eV": 0.1, "onset_of_direct_absorption_at_10_per_μm_eV": 5.42, "direct_absorption_at_589_nm_per_μm": 0, "efficiency_of_an_ideal_solar_cell_0.5_μm_thick_by_direct_absorption_percent": 0.0}, "ground_state": {"method": "r²SCAN+rVV10", "program": "dft", "energy_above_hull_meV_per_atom": 46, "magnetic_order": "none"}, "notes_on_the_results": {"notes": ["Every transition is moved up by 0.44 eV, which without the coupling would make the least direct gap 4.96 eV, as in HSE06. The coupling narrows r²SCAN's least direct gap by 0.30 eV, to 4.22 eV, which the shift makes 4.66 eV. It narrows r²SCAN's band gap by 0.30 eV, and the same change turns the 4.96 eV in HSE06 into 4.66 eV.", "The polarisations' onsets lie close together: their spread, from where one reaches 1 per μm to where all do, is 0.06 eV.", "Up to 12 eV, the mean ε₂, smoothed by 0.1 eV, has a peak of 3.9 at 8.2 eV.", "Without the coupling, by the same functional and shift, absorption would reach 1 per μm at 5.03 eV, which is 0.07 eV above its band gap of 4.96 eV; the spread between polarisations would be 0.09 eV; the index at 589 nm would be 1.71; the Abbe number would be 29.7; a film's efficiency would be 0.0%."]}, "run_times": {"this_property": ["r²SCAN single point (10 atoms, 24 k-points): 15 s on 4 vCPUs (Intel Xeon).", "r²SCAN single point (10 atoms, 108 k-points): 12 s on 16 vCPUs (Intel Xeon).", "r²SCAN single point with band energies (10 atoms, 24 k-points, bands at 61 k-points): 21 s on 16 vCPUs (Intel Xeon).", "r²SCAN single point with band energies (10 atoms, 24 k-points, bands at 5 k-points): 16 s on 4 vCPUs (Intel Xeon).", "HSE06 single point with band energies (10 atoms, 16 k-points, bands at 4 k-points): 19 s on 16 vCPUs (Intel Xeon).", "r²SCAN+SOC single point with band energies (10 atoms, 24 k-points, with a search for the band edges over many further k-points): 24 s on 16 vCPUs (Intel Xeon).", "r²SCAN+SOC single point with independent-particle optics (10 atoms, 54 k-points, 432-point k-mesh for the optics, 280 bands): 15 min on 16 vCPUs (Intel Xeon).", "r²SCAN single point with independent-particle optics (10 atoms, 54 k-points, 432-point k-mesh for the optics, 140 bands): 67 s on 16 vCPUs (Intel Xeon).", "r²SCAN single point with independent-particle optics (10 atoms, 36 k-points, 140 bands, k·p interpolation between the k-points): 1.9 min on 4 vCPUs (Intel Xeon).", "Together these used 4.7 vCPU-hours."]}}